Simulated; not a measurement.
{"formula": "CaTiSiO5", "space_group": "C2/c", "property": "Seebeck coefficient against doping and temperature", "of": {"carriers": "holes"}, "method": {"name": "Boltzmann equation at a constant relaxation time, on r²SCAN's bands with spin–orbit coupling", "program": "The DFT code and BoltzTraP2 26.3.1", "known_error": "In our only tests with gaps over 1 eV in r²SCAN, on three oxides and TiCoSb, whose gaps reach 2.2 eV, it fell short of all 14 measured coefficients, typically by a third."}, "notes": ["BoltzTraP2 interpolated the bands from 296 k-points that symmetry leaves distinct, and misses further points near the edges by about 2 meV.", "Each mass is that of one parabolic band with as many holes and the same conductivity or Seebeck coefficient.", "The values without an axis are for grains of all orientations side by side. In so low a symmetry the axes are the conductivity's principal ones, which are found anew at each doping and temperature.", "While one sign of carrier conducts, the coefficient depends on how the relaxation time changes with energy, and not on its length. The second set of values has scattering in proportion to the density of states, which in doped crystals missed measurements by more, nearly always falling short, and sometimes had the wrong sign.", "Doping only moves the Fermi level in the static crystal's bands, which is crude at 10²¹ per cm³. Phonon drag and polarons are left out, and whether the crystal can be so doped or so heated isn't calculated.", "The remaining notes are on the crystal's structure and ground state.", "A measured crystal that otherwise matches it is reported with a distortion to a lower symmetry, which the calculated one lacks.", "In a wide-gap oxide of Ti, V, Nb, Ta, Mo or W, the gap in r²SCAN is typically 0 to 15% below the measured edge of absorption, by our tests."], "caution": "Some of these results are doubtful; see the notes after them.", "values": {"net_doping_per_cm3": [1e+18, 1e+19, 1e+20, 1e+21], "seebeck_coefficient_microvolt_per_K": {"300 K": [725, 526, 330, 148], "600 K": [810, 612, 414, 221], "900 K": [851, 653, 454, 258]}, "seebeck_coefficient_with_scattering_by_density_of_states_microvolt_per_K": {"300 K": [667, 469, 273, 94], "600 K": [757, 559, 361, 172], "900 K": [810, 612, 414, 220]}, "seebeck_coefficient_by_axis_microvolt_per_K": {"best conducting": {"300 K": [717, 519, 322, 138], "600 K": [799, 600, 402, 209], "900 K": [841, 642, 444, 248]}, "second": {"300 K": [734, 536, 340, 160], "600 K": [826, 628, 430, 237], "900 K": [863, 665, 467, 269]}, "third": {"300 K": [740, 542, 345, 163], "600 K": [820, 622, 424, 229], "900 K": [860, 662, 464, 267]}}, "conductivity_over_relaxation_time_1e18_per_ohm_m_s": {"300 K": [0.0086, 0.086, 0.85, 7.7], "600 K": [0.0065, 0.065, 0.64, 6.0], "900 K": [0.0052, 0.052, 0.51, 4.9]}, "conductivity_over_relaxation_time_by_axis_1e18_per_ohm_m_s": {"best conducting": {"300 K": [0.015, 0.15, 1.5, 13], "600 K": [0.011, 0.11, 1.1, 9.8], "900 K": [0.0081, 0.081, 0.81, 7.6]}, "second": {"300 K": [0.0074, 0.073, 0.73, 6.9], "600 K": [0.0062, 0.062, 0.61, 5.9], "900 K": [0.0053, 0.053, 0.52, 5.1]}, "third": {"300 K": [0.0031, 0.031, 0.31, 3.0], "600 K": [0.0026, 0.026, 0.26, 2.5], "900 K": [0.0021, 0.021, 0.21, 2.0]}}, "fermi_level_below_the_valence_band_top_eV": {"300 K": [-0.16, -0.1, -0.03, 0.04], "600 K": [-0.37, -0.25, -0.13, 0.0], "900 K": [-0.61, -0.43, -0.25, -0.07]}, "conductivity_mass_in_electron_masses": {"300 K": [3.3, 3.3, 3.3, 3.6], "600 K": [4.3, 4.3, 4.4, 4.7], "900 K": [5.5, 5.5, 5.5, 5.7]}, "seebeck_mass_in_electron_masses": {"300 K": [6.0, 6.0, 6.0, 6.0], "600 K": [5.8, 5.8, 5.8, 5.7], "900 K": [5.3, 5.3, 5.3, 5.2]}, "highest_power_factor_over_relaxation_time_1e10_W_per_m_K2_s": {"300 K": 17, "600 K": 30, "900 K": 33}, "doping_at_that_power_factor_per_cm3": {"300 K": 9e+20, "600 K": 1e+21, "900 K": 1e+21}, "seebeck_coefficient_at_that_power_factor_microvolt_per_K": {"300 K": 156, "600 K": 221, "900 K": 258}, "gap_of_these_bands_eV": 3.47}, "structure": {"cell": {"a": 6.574, "b": 8.697, "c": 7.038, "beta": 113.81}, "sites": [["Ca", "4e", 0, 0.3296, 0.25], ["Ti", "4a", 0, 0, 0], ["Si", "4e", 0, 0.681, 0.25], ["O", "4e", 0, 0.0702, 0.25], ["O", "8f", 0.1013, 0.2125, 0.6169], ["O", "8f", 0.1853, 0.4352, 0.9102]], "relaxed_in": "r²SCAN", "starting_structure": "a calculated one from the Materials Project"}, "ground_state": {"method": "r²SCAN", "program": "dft", "energy_above_hull_meV_per_atom": 0, "magnetic_order": "none"}, "notes_on_the_results": {"notes": ["The bands have a gap of 3.47 eV, against a gap of 3.47 eV without spin–orbit coupling.", "Within 0.3 eV of their top, the valence bands have maxima at a point near k = (0.39, 0, −0.23) (2 valleys), at a point near k = (0, 0.33, 0) (2 valleys, 0.08 eV lower), at a point near k = (0.47, 0, −0.45) (2 valleys, 0.08 eV lower), at a point near k = (0.44, 0, −0.03) (2 valleys, 0.16 eV lower) and further off at other points. Here k is in the reciprocal axes of the conventional cell. Valleys with a barrier of under 15 meV between them count as one.", "The highest power factor is sought among the dopings of 10¹⁷ to 10²¹ per cm³ that give the coefficient the carriers' own sign, and leave the Fermi level within 0.5 eV of the gap. At 600 and 900 K it is still rising at one of those limits."]}, "run_times": {"this_property": ["r²SCAN+SOC single point with band energies, 2 runs (16 atoms, 48 k-points): 20 s (bands at 72 k-points) and 53 s (bands at 264 k-points) on 16 vCPUs (AMD EPYC).", "BoltzTraP2, band interpolation and Boltzmann transport (16 atoms, 16 bands, 296 irreducible k-points): 5 s on 4 vCPUs (Intel Xeon).", "BoltzTraP2, band interpolation and search for valleys (16 atoms, 16 bands, 296 irreducible k-points): 2 s on 4 vCPUs (Intel Xeon).", "Together these used 20 vCPU-minutes."]}}